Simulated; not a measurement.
{"series": "As vacancy at the dislocations of AlAs", "what_changes": "the dislocation", "about": "These values are gathered from the members' own records, and the series may have further members that aren't given here. A pair of members is compared in the methods that have both. The methods disagree on it if two put it in opposite orders, each by more than any stated margin, and it's otherwise too close to tell if one is within that margin. Signs are counted likewise. A percentage is null where the mean size is within the margin. Agreement between methods doesn't show that they're right.", "quantities": [{"quantity": "the binding energy at the best place found, with the Fermi level at mid-gap unless a note says otherwise, in eV (positive for attraction)", "methods_and_checks": ["Plane-wave PAW DFT, on periodic arrays of dislocations 1 to 4 nm apart. r²SCAN relaxed the structures, and the other methods are single points. This kind of calculation missed its small check against measurements. In Si, r²SCAN binds neutral O 44% and neutral B 90% more strongly than measured, and neutral Au 53% more weakly, though measurements average over sites. A weaker check of sites, mostly against images of nitride alloys, passed with 9 of 10: in eight cases in GaN, AlN and diamond (four from one experiment) r²SCAN puts the solute on the observed side of the core, as its size alone would, and in GaN it picks the dislocation that gathers more Al, but not the one that gathers more Mg. Binding energies in other hosts, and the charge levels, are unchecked."], "members": [{"member": "90° Shockley partial (Al core; double period)", "note": "Its charge is +1 at the core and +1 in the perfect crystal. Its record lists doubts.", "r²SCAN": 1.87, "HSE06": 1.9, "dielectric-dependent r²SCAN hybrid": 1.84}, {"member": "90° Shockley partial (As core; double period)", "note": "Its charge is −1 at the core and +1 in the perfect crystal. Its record lists doubts.", "r²SCAN": 2.56, "HSE06": 2.42, "dielectric-dependent r²SCAN hybrid": 2.52}, {"member": "30° Shockley partial (Al core)", "note": "Its charge is +1 at the core and +1 in the perfect crystal. Its record lists doubts.", "r²SCAN": 1.15, "HSE06": 1.16, "dielectric-dependent r²SCAN hybrid": 1.16}, {"member": "30° Shockley partial (As core)", "note": "Its charge is −1 at the core and +1 in the perfect crystal. Its record lists doubts.", "r²SCAN": 2.11, "HSE06": 1.91, "dielectric-dependent r²SCAN hybrid": 2.04}, {"member": "perfect 60° dislocation (Al core)", "note": "Its charge is −1 at the core and +1 in the perfect crystal. Its record lists doubts.", "r²SCAN": 2.23, "HSE06": 2.12, "dielectric-dependent r²SCAN hybrid": 2.09}, {"member": "perfect 60° dislocation (As core)", "note": "Its charge is +1 at the core and +1 in the perfect crystal. Its record lists doubts.", "r²SCAN": 2.94, "HSE06": 2.96, "dielectric-dependent r²SCAN hybrid": 3.06}], "agreement": {"margin": 0.03, "all methods": {"on_each_member's_sign": {"agree": 6, "disagree": 0}, "on_each_pair's_order": {"agree": 14, "disagree": 0, "too_close_to_tell": 1}}, "HSE06 against r²SCAN": {"on_each_member's_sign": {"agree": 6, "disagree": 0}, "on_each_pair's_order": {"agree": 14, "disagree": 0, "too_close_to_tell": 1}, "mean_difference": -0.065, "mean_absolute_difference_as_percent_of_the_mean_size": 4.0, "mean_absolute_difference_in_changes_between_members_as_percent_of_their_mean_size": 15.7}, "dielectric-dependent r²SCAN hybrid against r²SCAN": {"on_each_member's_sign": {"agree": 6, "disagree": 0}, "on_each_pair's_order": {"agree": 15, "disagree": 0}, "mean_difference": -0.025, "mean_absolute_difference_as_percent_of_the_mean_size": 3.2, "mean_absolute_difference_in_changes_between_members_as_percent_of_their_mean_size": 13.9}}}]}